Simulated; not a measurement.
{"formula": "CuFeS2", "space_group": "I-42d", "property": "the elastic constants, and the bulk, shear and Young's moduli, in HSE06+D3", "method": {"name": "small strains in HSE06, starting from the crystal as relaxed in HSE06+D3", "program": "dft", "run_in": "HSE06+D3", "as_run": ["The DFT code strained the relaxed crystal in HSE06+D3. Its stresses aren't corrected for its coarse k-mesh, since r²SCAN may not hold this insulator's state."], "in_general": "The crystal is relaxed in HSE06, with D3 dispersion if its ground state is in HSE06+D3 or has layers, chains or molecules, and strained slightly along each independent direction, in its magnetic order. Each cell's atoms are relaxed on a coarse k-mesh, and r²SCAN's change of stress on a fine one corrects for that, except in magnetic, correlated or nearly gapless insulators. The moduli are Hill's means at 0 K. The DFT code relaxes the crystal and each strained cell's atoms, and gives the stresses. Our own scripts combine them and fit the constants."}, "notes": ["The DFT code strained the relaxed crystal in HSE06+D3. Its stresses aren't corrected for its coarse k-mesh, since r²SCAN may not hold this insulator's state."], "caution": "Some of these results are doubtful; see the notes after them.", "values": {"bulk_modulus_in_HSE06+D3_in_GPa": 86, "shear_modulus_in_HSE06+D3_in_GPa": 24, "Young's_modulus_in_HSE06+D3_in_GPa": 67}, "structure": {"cell": {"a": 5.251, "c": 10.344}, "sites": [["Cu", "4a", 0, 0, 0], ["Fe", "4b", 0, 0, 0.5], ["S", "8d", 0.2557, 0.25, 0.125]], "relaxed_in": "HSE06+D3", "starting_structure": "a measured one from the Crystallography Open Database"}, "notes_on_the_results": {"notes": ["Elastic constants in GPa (atoms relaxed under strains of about 1%, x along a and y in the plane of a and b): C₁₁ = 110, C₁₂ = 74.7, C₁₃ = 75.9, C₃₃ = 105, C₄₄ = 31.6, C₆₆ = 31.9.", "A polycrystal, by Hill's mean: bulk modulus 86.5 GPa, shear modulus 24.4 GPa, Young's modulus 66.8 GPa, Poisson's ratio 0.37."], "on_the_method": {"caveats": ["D3's coefficients change steeply with this crystal's size, which may have given it a false cell, energy, modulus or magnetic order."]}}, "run_times": {"this_calculation": ["HSE06+D3 relaxation in a fixed cell for the elastic constants, 5 runs (8 atoms, 75 k-points, spin-polarised): from 1.8 min (1 step) to 17 min (7 steps) on 16 vCPUs, summing to 57 min."]}}